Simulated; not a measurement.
{"formula": "TiS2", "space_group": "I4/m", "property": "refractive index and optical absorption", "method": {"name": "r²SCAN by independent particles, moved to HSE06's gap, without excitons, local fields, phonons or spin–orbit coupling", "program": "dft", "known_error": "In our tests on 54 crystals with direct gaps over 1.2 eV, it missed the refractive index measured below the gap by 3% on average, while Abbe numbers were about a quarter too high, and absorption near the edge was often only half the measured."}, "notes": ["Coordinates of k are in the reciprocal axes of the conventional cell."], "structure": {"cell": {"a": 12.573, "c": 3.424}, "sites": [["Ti", "8h", 0.166, 0.3316, 0], ["S", "8h", 0.0385, 0.666, 0], ["S", "8h", 0.3043, 0.6472, 0]], "relaxed_in": "r²SCAN", "starting_structure": "a calculated one from the Open Quantum Materials Database"}, "values": {"refractive_index_at_long_wavelengths": 3.46, "electronic_permittivity": 12.0, "refractive_index_at_589_nm": 4.46, "refractive_index_at_589_nm_by_polarisation": {"across c": 4.32, "along c": 4.75}, "birefringence_at_long_wavelengths": 0.601, "birefringence_at_589_nm": 0.429, "abbe_number": null, "onset_of_direct_absorption_at_1_per_μm_eV": 1.14, "onset_above_band_gap_eV": 0.15, "onset_of_direct_absorption_at_10_per_μm_eV": 1.49, "direct_absorption_at_589_nm_per_μm": 36, "efficiency_of_an_ideal_solar_cell_0.5_μm_thick_by_direct_absorption_percent": 27.7}, "measured": ["Measured on TiS2 (P-3m1): electronic permittivity 13.7 (in the basal plane, infrared reflectivity).", "Measured on TiS2 (P-3m1): refractive index 3.79 (at 589 nm, only one index listed).", "Measured on TiS2 (P-3m1): refractive index 3.7."], "ground_state": {"method": "r²SCAN", "program": "dft", "energy_above_hull_meV_per_atom": 55, "magnetic_order": "none"}, "notes_on_the_results": {"notes": ["Every transition is moved up by 0.48 eV, which makes the least direct gap 1.10 eV, as in HSE06. The band gap in HSE06 is 0.99 eV, and without phonons nothing is absorbed between the two.", "The transition across r²SCAN's least direct gap, at a point near k = (0.23, 0.51, 0), is weak: its Kane energy 2|p|²/m is 0.02 eV, as a mean over polarisations (0.03 across c and 0.00 along c). The first transition at that point whose mean Kane energy is 1 eV or more lies 0.56 eV higher.", "The polarisations' onsets lie close together: their spread, from where one reaches 1 per μm to where all do, is 0.05 eV.", "Up to 8 eV, the mean ε₂, smoothed by 0.1 eV, has peaks of 18 at 2.3 eV and 8.8 at 4.9 eV.", "Light of 589 nm lies above the direct gap, so the index there is the real part of a complex one, which we haven't tested and which can change fast with the wavelength. The mean index doesn't rise from 656 nm to 486, where it is 4.05 and 3.05, so it has no Abbe number.", "Sunlight (AM1.5G) offers 48.8 mA/cm² above the band gap of 0.99 eV, of which a film 500 nm thick on a mirror, with no reflection at its front, absorbs 43.2 by direct transitions. With only the radiative loss of a perfect absorber with that gap, a film's efficiency would be 27.7%.", "The onsets share the error of HSE06's gap. In our tests on 27 semiconductors to which it gave under 1 eV, HSE06 missed the measured gap by 0.2 eV on average.", "The remaining notes are on the crystal's structure and ground state.", "The crystal lies 55 meV per atom above another structure of this formula, one from the Materials Project in space group P-3m1.", "At its size, the gap in r²SCAN is typically 20 to 40% too narrow, by our tests, and can be under half the real one."]}, "run_times": {"this_property": ["HSE06 single point with band energies (12 atoms, 81 k-points, bands at 8 k-points): 24 s on 16 vCPUs (AMD EPYC).", "HSE06 single point (12 atoms, 81 k-points): 17 s on 16 vCPUs (AMD EPYC).", "r²SCAN single point with independent-particle optics (12 atoms, 135 k-points, 119 bands, k·p interpolation between the k-points): 51 s on 4 vCPUs (AMD EPYC).", "r²SCAN single point with independent-particle optics (12 atoms, 135 k-points, 1 k-point for the optics, 38 empty bands): 19 s on 4 vCPUs (AMD EPYC).", "Together these used 16 vCPU-minutes."]}}